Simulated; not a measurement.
{"formula": "RbZn2NpCl8", "space_group": "R-3", "property": "magnetic ground state among collinear orders", "method": {"name": "r²SCAN+rVV10", "program": "dft", "known_error": "On compounds of Ce, Yb and the actinides in our tests, it told rightly whether a magnet has a net moment or is an antiferromagnet in 29 of 41, and gave moments to 30 of 43 that have no magnetic order."}, "notes": ["The moments are spins alone, and a site's is that within a sphere whose radius is about 0.4 of its atom's shortest bond.", "The values with spin–orbit coupling rest on a further run, with no atom moved and the spins started along c. All the others leave it out. A small change in an actinide's spin doesn't show that the coupling matters little.", "A partly filled 5f shell has several states in r²SCAN, and a calculation can end in one that is up to 0.1 eV per atom above the lowest, with another gap and another ranking of the magnetic orders.", "The moments on neptunium are the spins alone, without the orbital moment, which opposes the spin and is usually as large or larger. The real moments on neptunium, and their order, may be quite different, or they may vanish.", "r²SCAN puts the filled 5f levels of neptunium too high and the empty ones too low, so the real gap may be much wider than r²SCAN's, as it was by 1.5 to 2 eV in our tests of three dioxides."], "caution": "Some of these results are doubtful; see the notes after them.", "values": {"magnetic_order": "ferromagnetic", "kind_of_order_is_decided_in_this_method": false, "net_moment_μB_per_formula_unit": 4.0, "magnetisation_T": 0.14, "site_moments_μB": {"Np": 3.7}, "with_spin_orbit": {"sizes_of_spin_moments_μB": {"Np": 3.56}, "net_spin_moment_μB_per_formula_unit": 3.88}, "without_it_on_the_same_k_points": {"sizes_of_spin_moments_μB": {"Np": 3.7}, "net_spin_moment_μB_per_formula_unit": 4.0}, "list_of_orders": [{"order": "spins opposed in none of the Np–Np pairs at 6.35 Å and all at 9.98 Å", "energy_meV_per_magnetic_atom": -0.1}, {"order": "parallel spins", "energy_meV_per_magnetic_atom": 0}, {"order": "spins opposed in 2/3 of the Np–Np pairs at 6.35 Å and 1/3 at 9.98 Å", "energy_meV_per_magnetic_atom": 0.1}, {"order": "spins opposed in 2/3 of the Np–Np pairs at 6.35 Å and 2/3 at 9.98 Å", "energy_meV_per_magnetic_atom": 0.1}]}, "structure": {"cell": {"a": 6.353, "c": 27.84}, "sites": [["Rb", "3a", 0, 0, 0], ["Zn", "6c", 0, 0, 0.2569], ["Np", "3b", 0, 0, 0.5], ["Cl", "6c", 0, 0, 0.3351], ["Cl", "18f", 0.0104, 0.3536, 0.5587]], "relaxed_in": "r²SCAN+rVV10", "starting_structure": "a calculated one from the Alexandria database"}, "ground_state": {"method": "r²SCAN+rVV10", "program": "dft", "energy_above_hull_meV_per_atom": 55}, "notes_on_the_results": {"notes": ["By their coarse meshes of k-points, the list's energies can be several meV off.", "The lowest orders that were compared lie within 1 meV per magnetic atom of each other, so in this method the crystal would order only below about 10 K, if at all, unless other pairs of spins couple more strongly.", "The magnetic order is undecided, since the lowest states are too close to rank with confidence. One of them has opposed spins and no net moment, and the values are for another.", "This is the lowest state found from eight collinear starts. The list's distances and energies, per Np, are from rougher runs with fewer k-points, on the structure relaxed from parallel spins. With the full k-points, and relaxed only where that promised a gain, the best other state lies within 0.1 meV per Np of it."]}}